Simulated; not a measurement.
{"formula": "AuBi2As", "space_group": "R-3m", "property": "orbital make-up of the electronic states", "method": {"name": "r²SCAN+rVV10, with Löwdin's projections of the states", "program": "our DFT code", "known_error": "In our tests on 61 crystals, our DFT code and VASP agreed within 0.05 eV on a centre and 1 point on a share nine times in ten, but another choice of orbitals often changes a share by 10 to 60% of itself, and typically moves a centre by 0.1 eV, or by 0.3 for an early metal's d and 0.7 for a metal's p."}, "notes": ["Our DFT code projects the states on free atoms' orbitals, made orthogonal by Löwdin's method, and our own script averages over energy, so counts and shares are approximate.", "A shell's centre is the mean energy of the middle 80% of its filled states, over all its element's atoms, and its marks are the means around their 10% and 90% points. Its count includes its share of the bonds, so a formally empty shell has one too.", "Energies are from the Fermi level, and states are counted down to −12 eV, or −17 for Bi 6s, Bi 6p, As 4s and As 4p. A shell may have gaps between its marks, so its centre is a mean and needn't be a level. Weight in a distant band can pull a mark far out, and the centre too.", "Densities of states are of both spins, and are converged to about 5%, except beside narrow peaks and in dips. Those at the Fermi level are averaged over about 0.1 eV, so beside a steep edge they take in its tail.", "The rest of the states lies in shells that aren't named, such as most elements' outer s, or in no orbital, as between the atoms. Most metals' empty p shells aren't projected on, so their neighbours' counts and shares take in part of that weight.", "These states are calculated without spin–orbit coupling, which would split Au 5d and Bi 6p."], "values": {"filled_shells": {"Au 5d": {"electrons_per_atom": 9.6, "centre_eV": -4.82, "lower_mark_eV": -5.5, "upper_mark_eV": -3.6}, "Bi 6s": {"electrons_per_atom": 1.9, "centre_eV": -10.98, "lower_mark_eV": -12.9, "upper_mark_eV": -4.8}, "Bi 6p": {"electrons_per_atom": 3.0, "centre_eV": -3.39, "lower_mark_eV": -7.5, "upper_mark_eV": -0.6}, "As 4s": {"electrons_per_atom": 1.8, "centre_eV": -10.66, "lower_mark_eV": -13.2, "upper_mark_eV": -5.6}, "As 4p": {"electrons_per_atom": 3.5, "centre_eV": -3.0, "lower_mark_eV": -7.9, "upper_mark_eV": -1.0}}, "states_at_the_fermi_level_per_eV_per_atom": 0.43, "mean_states_per_eV_per_atom_in_ranges_from_the_fermi_level": {"−1.5 to 0 eV": 0.42, "−0.3 to 0 eV": 0.43, "0 to 0.3 eV": 0.43, "0 to 1.5 eV": 0.48}, "shares_at_the_fermi_level_percent": {"Bi 6p": 64, "As 4p": 17, "Au 5d": 5, "As 4s": 3, "Bi 6s": 3, "the rest": 9}, "states_at_the_fermi_level_per_eV_per_atom_of_its_element": {"Au 5d": 0.085, "Bi 6s": 0.024, "Bi 6p": 0.55, "As 4s": 0.058, "As 4p": 0.29}}, "structure": {"cell": {"a": 4.1, "c": 21.117}, "sites": [["Au", "3a", 0, 0, 0], ["Bi", "6c", 0, 0, 0.2518], ["As", "3b", 0, 0, 0.5]], "relaxed_in": "r²SCAN+rVV10", "starting_structure": "a calculated one from the Alexandria database"}, "ground_state": {"method": "r²SCAN+rVV10", "program": "our DFT code", "energy_above_hull_meV_per_atom": 53, "magnetic_order": "none"}, "notes_on_the_results": {"notes": ["Within 1.5 eV of the Fermi level the density of states, per eV and atom and averaged over about 0.1 eV, is highest (0.55) at the lower end of that range. Within 1.5 eV of the Fermi level it is lowest (0.34) at −1.00 eV."]}, "run_times": {"this_property": ["Our DFT code, r²SCAN+rVV10 single point with density of states (4 atoms, 10×10×10 k-mesh, 19×19×19 k-mesh for the density of states): 17 s on 16 vCPUs (AMD EPYC)."]}}